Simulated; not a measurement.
{"formula": "Zr3TlS", "space_group": "Cmcm", "property": "electric field gradients and quadrupole couplings", "method": {"name": "r²SCAN", "program": "dft", "known_error": "In our tests on 74 crystals, 83 quadrupole couplings of various elements lay typically 10% from the measured ones, and within 25% four times in five, though small ones can be far off."}, "notes": ["The gradients are for atoms at rest. Vzz is the tensor's principal value of largest size. A coupling is the size of eQVzz/h, for the isotope's tabulated quadrupole moment Q (Stone, IAEA, INDC(NDS)-0833, 2021). A site's number counts its element's sites in the structure's order.", "Spin–orbit coupling is left out, which can move the gradients at and beside Tl. In our tests it moved some heavy elements' by next to nothing, and Bi's in Bi₂Se₃ by over half.", "We haven't compared a gradient at Tl with measurement, so the known error doesn't cover it."], "caution": "Some of these results are doubtful; see the notes after them.", "values": {"sites": {"Zr1": {"Vzz_1e21_V_per_m2": 6.27, "asymmetry": 0.52, "isotope": "91Zr", "quadrupole_coupling_size_MHz": 26.7, "highest_NQR_line_MHz": 7.65}, "Zr2": {"Vzz_1e21_V_per_m2": -2.07, "asymmetry": 0.78, "isotope": "91Zr", "quadrupole_coupling_size_MHz": 8.81, "highest_NQR_line_MHz": 2.42}, "Tl": {"Vzz_1e21_V_per_m2": 21.8, "asymmetry": 0.5}, "S": {"Vzz_1e21_V_per_m2": -1.74, "asymmetry": 0.49, "Vzz_axis": "at 18° to its shortest bond (to Zr)", "isotope": "33S", "quadrupole_coupling_size_MHz": 2.93, "highest_NQR_line_MHz": 1.52}}}, "structure": {"cell": {"a": 3.637, "b": 12.075, "c": 9.672}, "sites": [["Zr", "4c", 0, 0.0438, 0.25], ["Zr", "8f", 0, 0.36, 0.0502], ["Tl", "4c", 0, 0.7407, 0.25], ["S", "4a", 0, 0, 0]], "relaxed_in": "r²SCAN", "starting_structure": "a calculated one from the Alexandria database"}, "ground_state": {"method": "r²SCAN", "program": "dft", "energy_above_hull_meV_per_atom": 9, "magnetic_order": "none"}, "notes_on_the_results": {"notes": ["By Löwdin's projections, S's p orbital along the axis of Vzz holds 1.50 electrons, and the two across it 1.48 each on average. These counts move charge from anions to cations, so they compare only between sites with like neighbours, and to about 0.03 electron. In our tests an imbalance of under 0.2 electron followed the gradient poorly.", "At Zr1, Zr2 and Tl, a coarser mesh of k-points may change the gradient by up to a quarter, or by 0.04 × 10²¹ V/m² where it is small."]}, "run_times": {"this_property": ["r²SCAN single point with electric field gradients, 2 runs (10 atoms): 13 s (864 k-points) and 35 s (1,920 k-points) on 16 vCPUs (Intel Xeon).", "r²SCAN single point (10 atoms, 432 k-points): 27 s on 4 vCPUs (Intel Xeon).", "Together these used 15 vCPU-minutes."]}}